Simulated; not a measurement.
{"fragment": "Ru(CH2CHCHCH)", "formula": "RuC4H5", "face": "Ru(10-15)", "about": "Part of a network of reactions for the thermal atomic layer deposition of Ru on itself. The slab was cut from the crystal at rev-vdW-DF2's lattice (a = 2.711, c = 4.276 Å), and is 7.2 Å thick, with its lowest 50% of atoms held. It has narrow (0001) terraces, between steps of both close-packed sorts. In rev-vdW-DF2's tests of this slab with Cl, CO and an adatom, a finer k-mesh than the energies' moved an energy of adsorption by up to 0.01 eV (0.6%), a wider cell (where the site was the same) by 0.01 eV (0.6%), and more held layers by 0.13 eV (7.0%), where the percentages are of those energies' mean size.", "method": "Plane-wave PAW DFT. rev-vdW-DF2 made the structures and vibrations, from starts that learned potentials proposed, and r²SCAN+rVV10, optB88-vdW and RPBE are single points on those structures. optB88-vdW is close kin to rev-vdW-DF2, so their agreement shows little, and RPBE has no dispersion, so it binds large fragments too weakly. A star marks what is adsorbed. Each fragment is alone in its cell on a clean face, where a film that grows is crowded and rough. Energies are electronic, with no zero-point energy unless they say so. The slab is Ru80, with its lowest 40 atoms held, in a cell of 1.35 nm² by 22.5 Å, with a dipole correction. Its k-mesh is 2×2 shifted for structures and 3×3 for energies, which are extrapolated from a Gaussian smearing of 0.2 eV. Each energy had a search for lower electronic states. rev-vdW-DF2's also tested for a magnet, and the other methods have spin only where it found one. Free molecules and solids were relaxed in rev-vdW-DF2 too, in cells and meshes of their own, and each method has one cutoff for them and the slab. Atoms count as bonded within 1.22 times the sum of their covalent radii plus 0.1 Å, and hollows of different stacking aren't told apart. Wavenumbers are with the slab held still, so by the reduced mass the stretch of a bond to one of its atoms is too low, by up to about half where that atom is much the lighter.", "search": "The learned potential PET-MAD relaxed 112 starts, which were made by docking it at random sites. It then tried 96 changes to the lowest. Another learned potential relaxed 144 more starts. DFT relaxed 5 of the proposed structures.", "known_errors": ["Against 9 binding energies of H, O and small molecules on Ru, Rh and Ir, derived from measurements, the mean absolute error was 0.33 eV (29% of the mean size) in rev-vdW-DF2, 0.49 (43%) in r²SCAN+rVV10, 0.33 (29%) in optB88-vdW and 0.29 (25%) in RPBE. In rev-vdW-DF2, all of them were too strong. RPBE's error is mostly that of NH₃ and two alkanes, which it binds too weakly or not at all. In rev-vdW-DF2, 7 differences between them of over 0.2 eV (0.61 on average) were 25% off, and 100% had the right sign. So rev-vdW-DF2 missed our pass mark (0.2 eV and 25%, with differences under 50% off and 85% right in sign). Trends between faces are barely tested. No measured case had a halogen, a precursor or a large ligand, or was on Mo or a compound.", "In all 26 whole reactions that were checked against tabulated enthalpies (of metal halides, carbonyls and RuO₄), all four methods put the way from the gaseous precursor to the film too far uphill, by a mean 1.6 to 1.9 eV a molecule (47% to 57% of the mean size). Their spread doesn't show this error, and how it's shared among the steps is unknown.", "A random 75 early fragments were searched again, about three times as hard and from another seed. In rev-vdW-DF2 that found a state over 0.1 eV lower (3% of a mean formation energy) in 6 of them, by at most 0.8 eV. The larger ones among them had had about 50 to 65 starts on PET-MAD, where later ones have 112."], "first_starts_that_became_something_else_on_PET-MAD": {"Ru(CH2CHCH)* + CH*": 1, "Ru(CH2CHCHC)* + H*": 1, "RuH(CH2CHCHC)*": 1}, "formation_energy_eV": {"reaction": "Ru(solid) + 4 CH4(g) → Ru(CH2CHCHCH)* + 5.5 H2(g)", "rev-vdW-DF2": 2.54, "r²SCAN+rVV10": 2.72, "optB88-vdW": 2.59, "RPBE": 3.91, "range": "1.37 eV, 47% of their mean size (0.18 eV without RPBE)", "signs": "agree"}, "in_rev-vdW-DF2": {"bonded": "Ru to 5 Ru; C to 2 Ru (×2); C to 1 Ru (×2)", "bonds_to_the_slab_Å": {"Ru1–Ru(s)": [2.47, 2.48, 2.61, 2.62, 2.65], "C2–Ru(s)": [2.21, 2.44], "C4–Ru(s)": [2.2], "C6–Ru(s)": [2.47, 2.49], "C8–Ru(s)": [2.15]}, "own_bonds_Å": {"Ru1–C2": 2.06, "C2–C4": 1.44, "C4–C6": 1.44, "C6–C8": 1.44}, "bader_charge_e": -0.42, "bader_charges_e": {"Ru1": 0.16, "C2": -0.39, "C4": -0.1, "C6": -0.12, "C8": -0.17}, "work_function_eV": {"clean": 4.87, "with_it": 4.55}, "d_band_centre_of_the_bonded_atoms_when_clean_eV": -1.43, "largest_move_of_a_slab_atom_Å": 0.1, "wavenumbers_cm-1": "77 111 143 161 205 252 301 338 422 444 480 560 638 711 847 869 885 903 1022 1145 1172 1200 1277 1387 1430 2772 2990 3015 3034 3067", "poses_and_their_eV_above_it_on_the_structures_mesh": [["Ru to 5 Ru; C to 2 Ru (×2); C to 1 Ru (×2)", 0.0], ["Ru to 5 Ru; C to 1 Ru (×3); C to 2 Ru", 0.25], ["Ru to 5 Ru; C to 1 Ru (×3); C to 2 Ru; H to 1 Ru", 0.37], ["Ru to 5 Ru; C to 3 Ru; H to 1 Ru", 0.7]], "structure_Å": "Ru1 0.00 0.00 0.52; C2 1.63 0.38 1.71; H3 2.28 -0.42 2.15; C4 2.02 1.71 2.10; H5 2.96 1.88 2.64; C6 1.18 2.85 1.83; H7 0.12 2.66 1.66; C8 1.56 4.23 2.05; H9 0.75 4.92 2.32; H10 2.51 4.42 2.55; Ru(s) -0.18 1.41 -1.51; Ru(s) 0.12 -1.43 -1.49; Ru(s) -2.30 -0.25 -0.68; Ru(s) 2.04 1.58 -0.09; Ru(s) 2.29 -1.10 -0.10; Ru(s) 1.84 4.30 -0.08"}, "run_times": ["a search for a fragment's poses with the learned potential PET-MAD (90 atoms): 693 s on 16 vCPUs (AMD EPYC).", "relaxations with a learned potential, and not DFT (90 atoms): 52 s on one shared H100.", "rev-vdW-DF2 relaxation of a slab, 6 runs (80 to 90 atoms): 45 to 386 s each on 16 vCPUs (AMD EPYC, Intel Xeon).", "rev-vdW-DF2 single point on a slab, with a search for lower electronic states, 3 runs (80 to 90 atoms): 29 to 566 s each on 16 vCPUs (AMD EPYC, Intel Xeon).", "r²SCAN+rVV10 single point on a slab, with a search for lower electronic states, 2 runs (80 to 90 atoms): 156 to 182 s each on 16 vCPUs (AMD EPYC).", "optB88-vdW single point on a slab, with a search for lower electronic states, 2 runs (80 to 90 atoms): 54 to 64 s each on 16 vCPUs (AMD EPYC).", "RPBE single point on a slab, with a search for lower electronic states, 2 runs (80 to 90 atoms): 37 to 94 s each on 16 vCPUs (AMD EPYC, Intel Xeon).", "rev-vdW-DF2 force constants of an adsorbate by finite differences in the DFT code, 2 runs (90 atoms): 681 to 1,243 s each on 16 vCPUs (AMD EPYC, Intel Xeon)."]}